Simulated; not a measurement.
{"material": "Cu₉Al₄ with Zn on 18 of 36 Cu sites and In on 2 of 16 Al sites", "family": "alloyed compounds of solder joints and wire bonds", "design": {"compound": "Cu9Al4", "pad_additive": "Zn", "pad_percent": 50, "solder_additive": "In", "solder_percent": 10}, "formula": "Cu9Zn9Al7In", "started_from": "a structure of the plain compound from a list of calculated crystals, which a learned potential may have relaxed", "space_group_of_that_start": "P-43m", "method": "r²SCAN, at 0 K, with the cell and atoms relaxed and without spin–orbit coupling", "check_against_measurements": {"summary": "For plain compounds the change of volume passed its check against diffraction, where differences between two missed by 1.6 percentage points (root mean square, 106 crystals), or 2.1 for those of Fe and Co (19). So did an additive's effect on it in alloys without Fe or Co, missing by 0.8 in 10 series. The heat was compared with calorimetry on 52 crystals, and on 11 additions, whose effects it missed by 3.7 kJ for each mole of atoms, against a bar of 2.5, and the energy above rivals is unchecked.", "properties": {"change of volume": {"bar": "missed, with an error in an additive's effect of 1.01 percentage points in alloys with Fe or Co, the only ones that missed, against a bar of 1 and 1.7 for predicting no change", "least_change_taken_as_resolved": "2.2 percentage points"}, "heat of reaction": {"bar": "missed, with an error in a change of 11 kJ for each mole of atoms, against a bar of 8 and 27 for predicting no change", "least_change_taken_as_resolved": "11.1 kJ/mol of atoms"}}}, "warnings": "The compound is in the lowest of the ordered structures that were tried, which isn't always the one that is known, and it may form only when hot or under pressure. Most measured compounds of Cu, Ni, Fe and Co give out more heat than is calculated, so a positive heat needn't mean that one doesn't form. The rivals are the elements and a list of binary compounds, calculated in the same way, with no solid solutions or ternary compounds. Phonons aren't tested.", "volume_change_on_forming_from_the_solid_elements_percent": -2.78, "heat_of_formation_kJ_per_mole_of_atoms": -7.29, "energy_above_its_rivals_kJ_per_mole_of_atoms": 7.5, "rivals_lowest_mixture_by_shares_of_the_atoms": {"Zn": 0.223, "In": 0.038, "Cu5Zn8": 0.2, "CuAl": 0.538}, "largest_move_of_an_atom_on_relaxing_angstrom": 1.79, "largest_strain_of_the_cells_shape_percent": 11.8, "passes_the_test_of_stability": false, "test_of_stability": "On relaxing, no atom moves by over 0.6 Å and the cell's shape strains by at most 12%. The crystal also lies at most 5 kJ for each mole of atoms above its rivals, or, if the compound without additives already lies above its own rivals, at most 5 kJ more than that.", "volume_cubic_angstrom_per_atom": 13.854, "density_g_per_cm3": 6.749, "structure_before_relaxing": {"cell_angstrom": [[8.9349, 0.0, 0.0], [0.0, 8.9349, 0.0], [0.0, 0.0, 8.9349]], "symbols": ["Al", "Al", "Al", "Al", "Al", "Al", "Al", "Al", "Al", "Al", "Al", "Al", "In", "Al", "Al", "In", "Cu", "Cu", "Cu", "Cu", "Cu", "Cu", "Zn", "Zn", "Zn", "Zn", "Cu", "Zn", "Cu", "Zn", "Cu", "Cu", "Cu", "Cu", "Zn", "Cu", "Zn", "Zn", "Cu", "Cu", "Cu", "Cu", "Cu", "Zn", "Zn", "Zn", "Zn", "Zn", "Zn", "Zn", "Zn", "Zn"], "fractional_positions": [[0.12504, 0.12504, 0.12504], [0.87496, 0.12504, 0.87496], [0.87496, 0.87496, 0.12504], [0.12504, 0.87496, 0.87496], [0.811, 0.46786, 0.189], [0.46786, 0.811, 0.189], [0.811, 0.53214, 0.811], [0.53214, 0.811, 0.811], [0.189, 0.811, 0.46786], [0.811, 0.189, 0.46786], [0.53214, 0.189, 0.189], [0.46786, 0.189, 0.811], [0.189, 0.46786, 0.811], [0.189, 0.53214, 0.189], [0.811, 0.811, 0.53214], [0.189, 0.189, 0.53214], [0.32449, 0.67551, 0.67551], [0.64387, 0.0, 0.0], [0.0, 0.0, 0.35613], [0.0, 0.0, 0.64387], [0.0, 0.64387, 0.0], [-0.0, 0.35613, 0.0], [0.85351, 0.5, 0.5], [0.14649, 0.5, 0.5], [0.5, 0.5, 0.85351], [0.5, 0.5, 0.14649], [0.35613, 0.0, 0.0], [0.5, 0.85351, 0.5], [0.31906, 0.31906, 0.02731], [0.68094, 0.02731, 0.68094], [0.68094, 0.97269, 0.31906], [0.97269, 0.68094, 0.31906], [0.02731, 0.68094, 0.68094], [0.31906, 0.68094, 0.97269], [0.68094, 0.31906, 0.97269], [0.02731, 0.31906, 0.31906], [0.31906, 0.02731, 0.31906], [0.97269, 0.31906, 0.68094], [0.31906, 0.97269, 0.68094], [0.68094, 0.68094, 0.02731], [0.67551, 0.67551, 0.32449], [0.67551, 0.32449, 0.67551], [0.32449, 0.32449, 0.32449], [0.83104, 0.16896, 0.16896], [0.16896, 0.16896, 0.83104], [0.16896, 0.83104, 0.16896], [0.83104, 0.83104, 0.83104], [0.60589, 0.39411, 0.39411], [0.39411, 0.39411, 0.60589], [0.39411, 0.60589, 0.39411], [0.60589, 0.60589, 0.60589], [0.5, 0.14649, 0.5]]}, "structure_after_relaxing": {"cell_angstrom": [[8.2251, 0.0213, -0.0242], [0.0257, 8.8624, -0.3813], [-0.0419, -0.3792, 9.8995]], "symbols": ["Al", "Al", "Al", "Al", "Al", "Al", "Al", "Al", "Al", "Al", "Al", "Al", "In", "Al", "Al", "In", "Cu", "Cu", "Cu", "Cu", "Cu", "Cu", "Zn", "Zn", "Zn", "Zn", "Cu", "Zn", "Cu", "Zn", "Cu", "Cu", "Cu", "Cu", "Zn", "Cu", "Zn", "Zn", "Cu", "Cu", "Cu", "Cu", "Cu", "Zn", "Zn", "Zn", "Zn", "Zn", "Zn", "Zn", "Zn", "Zn"], "fractional_positions": [[0.15982, 0.1832, 0.15464], [0.9756, 0.0455, 0.9565], [0.83004, 0.86434, 0.13602], [0.16175, 0.81446, 0.84848], [0.83545, 0.48832, 0.18698], [0.48896, 0.85489, 0.1383], [0.8291, 0.50769, 0.82234], [0.49606, 0.80696, 0.85821], [0.16601, 0.83962, 0.48931], [0.82881, 0.15421, 0.51424], [0.49662, 0.17647, 0.15475], [0.4925, 0.20088, 0.79741], [0.16169, 0.49073, 0.79598], [0.1754, 0.50129, 0.18647], [0.83121, 0.84334, 0.48143], [0.15882, 0.18412, 0.53791], [0.33482, 0.68624, 0.64613], [0.6605, 0.03373, -0.03529], [0.00202, 0.00922, 0.3239], [-0.00961, -0.02615, 0.68937], [0.00068, 0.64186, 0.02518], [-0.00542, 0.34178, -0.00587], [0.83719, 0.53439, 0.46114], [0.14997, 0.53847, 0.46062], [0.50163, 0.50505, 0.82843], [0.4959, 0.49536, 0.17568], [0.33408, 0.03483, -0.03482], [0.49739, 0.8506, 0.48285], [0.33213, 0.34106, -0.00601], [0.67131, -0.03265, 0.69776], [0.65841, 1.01118, 0.32306], [0.99597, 0.71104, 0.29413], [-0.01486, 0.68527, 0.65405], [0.32618, 0.64621, 1.01176], [0.67001, 0.33597, 0.99123], [-0.00589, 0.31631, 0.3458], [0.32778, 0.0184, 0.32539], [0.83847, 0.21392, 0.77965], [0.33475, 0.97125, 0.69563], [0.66548, 0.64181, 0.02175], [0.6721, 0.70857, 0.2904], [0.67484, 0.37151, 0.62868], [0.32846, 0.32348, 0.34009], [0.82454, 0.17457, 0.16938], [0.16728, 0.18635, 0.81072], [0.16626, 0.86307, 0.13161], [0.82884, 0.80147, 0.86336], [0.64568, 0.32407, 0.36587], [0.38329, 0.40426, 0.59527], [0.46178, 0.57712, 0.41911], [0.65698, 0.66303, 0.64494], [0.50292, 0.14116, 0.52995]]}, "additives_sites": "One ordered arrangement, the lowest that the learned potential PET-MAD found on relaxing candidates. It also gave the starting volume.", "run_times": ["search of arrangements with the learned potential PET-MAD (52 atoms): 1,017 s on 16 vCPUs (AMD EPYC).", "r²SCAN relaxation of the cell (52 atoms): 4,946 s on 16 vCPUs (Intel Xeon).", "r²SCAN relaxation of the cell, 4 runs (52 atoms): 4,794 to 4,969 s each on 60 vCPUs (AMD EPYC).", "r²SCAN bands in the DFT code (52 atoms): 173 s on 60 vCPUs (Intel Xeon)."]}